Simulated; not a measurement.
{"material": "TaGe₂ on GaAs(001)", "family": "semiconductors under one contact", "design": {"semiconductor": "GaAs", "face": "(001)", "contact": "TaGe2"}, "name": "TaGe₂ on GaAs(001)", "semiconductor": "GaAs", "semiconductor_face": "(001)", "contact": "TaGe2", "contact_structure": "CrSi₂ type", "contact_space_group": "P6_222", "spin": "none, so any magnetic order is left out", "terminating_element": null, "segregated_element": null, "method": "Periodic cells of alternating semiconductor and contact, each with two interfaces and its own orientation of the contact, which takes the strain. The learned potential PET-MAD chose each cell's endings and arrangement. Our DFT code then relaxed all but the semiconductor's middle in r²SCAN (PAW, 480 eV). A barrier joins r²SCAN's Fermi level to the bulk's HSE06 band edges through the electrostatic potential in that middle, with spin–orbit coupling in the valence edge. It and the interface energy are means of the cell's two interfaces. The interface energy is against the bulk semiconductor and the strained contact, whose strain energy is the learned potential's, at the chemical potentials given, which are in the middle of any range that is left free, and against the pure element for any added atoms. That with no reservoir has each cell at the potentials that favour it least, of those that the two crystals allow. A relaxation has settled once its forces are under 0.12 eV/Å and the next step promises under 0.03 eV, or once they are under 0.35 eV/Å and two steps have gained under 0.03 eV.", "check_against_measurements": {"summary": "The calculated electron barriers were compared with 84 published values, for cleanly laid metals and a few silicides on 16 semiconductors, and their difference between two semiconductors under one contact was 0.42 eV off (root mean square), or 0.38 eV without two partly finished cases. Diamond, SiC, GaN and ZnO were then set aside, as their barriers had been 0.6 to 1.2 eV off in separate checks of changing the contact, and on the other eleven it was 0.30 eV off, against 0.58 eV for predicting none, with barriers that were 0.16 eV too low on average, and nearly 0.4 eV on ZnS, ZnTe and CdTe. The difference between two contacts on one III–V crystal was worse than predicting none, and so was that between two nitrides or other such compounds on Si or Ge. On Ge, counting a later comparison, six of the seven contacts that were calculated under 0.35 eV measure 0.49 to 0.60. The ordered alloys, InAs, GaSb, AlSb, AlP, BP, BAs, BeTe, CdSe, the polar faces of CdS, compound contacts on any of these but Si and Ge, hole barriers, interface energies and the effect of changing the face are unchecked.", "properties": {"electron barrier": {"bar": "missed, with an error in a change of 0.42 eV, against a bar of 0.40 and 1.50 for predicting no change, once two partly finished cases are counted", "least_change_taken_as_resolved": "0.45 eV"}}, "failed": {"a barrier's change between two contacts on one III–V crystal": "an error in a change of 0.22 eV, against a bar of 0.40 and 0.17 for predicting no change", "a barrier's change between two nitrides or other such compounds on Si or Ge": "an error in a change of 0.36 eV, against a bar of 0.40 and 0.26 for predicting no change"}}, "notes": ["arsenic's chemical potential is against its layers as r²SCAN relaxed them, which lie much further apart than in grey arsenic", "every interface is clean and at 0 K; the search lets the outer 3 to 4 Å of each crystal mix, which for a reactive metal can take up most or all of the contact, as that may be only 11 Å thick", "the search is short and can miss the lowest arrangement, and the barriers have no image lowering or band bending", "the k-mesh is shifted to leave out the zone's centre, so states at a band's very edge aren't sampled; a negative barrier means that the Fermi level lies in the band, and its size is rough", "VASP supplied the band edges' small steps from the k-mesh to the true extrema, and the spin–orbit shift"], "caution": "Some of these results are doubtful; see the notes after them.", "electron_barrier_eV": 0.62, "hole_barrier_eV": 0.6, "hse06_band_gap_eV": 1.23, "interface_energy_J_per_m2": 1.2, "interface_energy_with_no_reservoir_J_per_m2": 1.5, "values_are": "means over the cells", "cells_without_a_result": 0, "barrier_standard_error_eV": 0.1, "barrier_standard_error_is": "from the 0.14 eV by which such a contact's cells usually scatter", "chemical_potentials_against_the_elements_eV": {"Ga": -0.45, "As": -0.45, "Ta": -0.3, "Ge": -0.15}, "cells": [{"contact_face": "(10-10)", "contact_strains_percent": [0.9, -4.9], "area_angstrom2": 96.5, "formula": "As55Ga48Ge50Ta27", "electron_barrier_eV": 0.57, "hole_barrier_eV": 0.66, "interface_energy_J_per_m2": 1.2, "k_mesh": [4, 2, 1], "largest_force_eV_per_angstrom": 0.103, "relaxation_settled": true, "thickest_mixed_layer_angstrom": 0.6, "contact_atoms": 77, "contact_atoms_over_3.6_angstrom_from_the_semiconductors": 50, "structure_from_the_learned_potential": {"lattice_angstrom": [[8.019, 0.0, 0.0], [0.0, 12.029, 0.0], [-0.736, 1.975, 37.632]], "species": ["Ge", "Ge", "Ge", "Ge", "Ge", "Ge", "Ta", "Ta", "Ta", "Ge", "Ge", "Ge", "Ge", "Ge", "Ge", "Ge", "Ge", "Ta", "Ta", "Ta", "Ta", "Ta", "Ta", "As", "Ge", "Ge", "As", "As", "As", "As", "As", "As", "Ga", "Ga", "Ga", "Ga", "Ga", "Ga", "As", "As", "As", "As", "As", "As", "Ga", "Ga", "Ga", "Ga", "Ga", "Ga", "As", "As", "As", "As", "As", "As", "Ga", "Ga", "Ga", "Ga", "Ga", "Ga", "As", "As", "As", "As", "As", "As", "Ga", "Ga", "Ga", "Ga", "Ga", "Ga", "As", "As", "As", "As", "As", "As", "Ga", "Ga", "Ga", "Ga", "Ga", "Ga", "As", "As", "As", "As", "As", "As", "Ga", "Ga", "Ga", "Ga", "Ga", "Ga", "As", "As", "As", "As", "As", "As", "Ga", "Ga", "Ga", "Ga", "Ga", "Ga", "As", "As", "As", "As", "As", "As", "Ga", "Ga", "Ga", "Ga", "Ga", "Ga", "As", "As", "As", "As", "As", "As", "Ge", "Ge", "Ge", "Ge", "Ta", "Ta", "Ta", "Ge", "Ge", "Ge", "Ge", "Ge", "Ge", "Ge", "Ge", "Ge", "Ta", "Ta", "Ta", "Ta", "Ta", "Ta", "Ge", "Ge", "Ge", "Ge", "Ge", "Ge", "Ge", "Ge", "Ge", "Ta", "Ta", "Ta", "Ge", "Ge", "Ge", "Ge", "Ge", "Ge", "Ge", "Ge", "Ge", "Ta", "Ta", "Ta", "Ta", "Ta", "Ta", "Ge", "Ge", "Ge"], "cartesian_positions_angstrom": [[5.86, 4.318, -16.166], [0.922, 3.735, -16.143], [6.295, 7.779, -16.115], [3.256, 8.459, -16.05], [0.561, 0.327, -16.038], [3.531, 11.657, -16.007], [6.044, 0.08, -15.492], [0.769, 8.054, -15.404], [3.373, 4.021, -15.399], [7.658, 5.711, -14.819], [4.47, 6.348, -14.808], [7.173, 2.394, -14.669], [2.278, 1.76, -14.48], [5.238, 9.666, -14.46], [1.684, 10.31, -14.317], [4.769, 2.103, -14.049], [2.059, 6.042, -13.962], [5.86, 4.534, -13.349], [6.25, 7.408, -13.301], [0.819, 3.803, -13.288], [3.293, 8.287, -13.279], [3.688, 11.749, -13.257], [0.451, 0.381, -13.216], [6.174, 11.622, -12.967], [0.668, 8.296, -12.619], [3.352, 3.901, -12.445], [7.85, 5.776, -11.628], [4.245, 6.304, -11.61], [0.065, 2.131, -11.341], [3.885, 1.648, -11.31], [0.149, 10.357, -11.308], [3.888, 9.951, -11.307], [1.996, 6.026, -10.111], [5.994, 1.984, -10.009], [6.02, 10.029, -10.007], [6.049, 6.004, -9.907], [1.95, 1.92, -9.815], [2.03, 10.07, -9.779], [2.021, 4.037, -8.579], [6.017, 12.024, -8.544], [5.965, 3.978, -8.549], [6.076, 8.035, -8.545], [2.0, 7.97, -8.548], [1.994, 12.021, -8.361], [8.014, 4.015, -7.148], [4.032, 8.006, -7.136], [3.986, 4.031, -7.094], [0.025, 7.994, -7.082], [4.048, 0.014, -7.059], [7.974, 12.017, -7.047], [4.014, 2.025, -5.668], [4.016, 6.028, -5.68], [4.019, 10.007, -5.686], [8.011, 2.022, -5.684], [8.015, 5.99, -5.681], [8.016, 10.001, -5.662], [6.015, 10.024, -4.253], [6.015, 2.005, -4.253], [6.015, 6.015, -4.253], [2.005, 10.024, -4.253], [2.005, 2.005, -4.253], [2.005, 6.015, -4.253], [6.015, 0.0, -2.835], [6.015, 4.01, -2.835], [6.015, 8.019, -2.835], [2.005, 12.029, -2.835], [2.005, 4.01, -2.835], [2.005, 8.019, -2.835], [0.0, 8.019, -1.418], [0.0, 0.0, -1.418], [0.0, 4.01, -1.418], [4.01, 8.019, -1.418], [4.01, 0.0, -1.418], [4.01, 4.01, -1.418], [0.0, 10.024, 0.0], [0.0, 2.005, 0.0], [0.0, 6.015, 0.0], [4.01, 10.024, 0.0], [4.01, 2.005, 0.0], [4.01, 6.015, 0.0], [2.005, 6.015, 1.418], [2.005, 10.024, 1.418], [2.005, 2.005, 1.418], [6.015, 6.015, 1.418], [6.015, 10.024, 1.418], [6.015, 2.005, 1.418], [2.005, 8.019, 2.835], [2.005, 12.029, 2.835], [2.005, 4.01, 2.835], [6.015, 8.019, 2.835], [6.015, 12.029, 2.835], [6.015, 4.01, 2.835], [4.01, 4.01, 4.253], [4.01, 8.019, 4.253], [4.01, 0.0, 4.253], [8.019, 4.01, 4.253], [8.019, 8.019, 4.253], [8.019, 0.0, 4.253], [4.017, 6.006, 5.676], [4.007, 10.024, 5.681], [4.002, 2.013, 5.676], [8.046, 6.008, 5.673], [8.017, 10.024, 5.675], [7.992, 2.011, 5.674], [6.036, 5.993, 7.069], [1.984, 2.031, 7.069], [6.015, 10.015, 7.098], [1.998, 10.04, 7.097], [2.024, 6.003, 7.115], [5.995, 2.022, 7.116], [1.85, 0.047, 8.495], [6.164, 7.976, 8.494], [5.868, 12.022, 8.506], [2.146, 8.031, 8.505], [6.029, 4.04, 8.555], [1.989, 3.983, 8.555], [3.813, 0.031, 9.905], [4.2, 7.991, 9.904], [7.846, 0.073, 9.922], [0.167, 7.954, 9.92], [4.008, 4.013, 9.959], [0.0, 4.012, 10.028], [0.0, 10.026, 11.258], [4.01, 10.026, 11.3], [3.895, 2.008, 11.422], [4.115, 6.017, 11.422], [7.438, 2.008, 11.447], [0.576, 6.018, 11.446], [1.63, 2.002, 12.454], [6.38, 6.026, 12.451], [5.834, 11.066, 12.667], [2.176, 8.995, 12.654], [5.478, 1.85, 13.522], [2.525, 6.182, 13.52], [-0.002, 10.032, 13.822], [1.498, 3.819, 14.109], [6.52, 4.203, 14.107], [6.784, 7.766, 14.146], [1.231, 0.265, 14.162], [4.029, 11.856, 14.3], [3.985, 8.205, 14.296], [4.006, 4.014, 14.674], [6.778, 0.071, 15.015], [1.241, 7.963, 15.014], [2.475, 10.338, 15.734], [5.542, 9.73, 15.728], [0.13, 5.654, 15.79], [7.881, 2.372, 15.801], [5.172, 6.28, 15.795], [2.837, 1.751, 15.805], [2.654, 5.992, 16.436], [5.356, 2.031, 16.441], [0.0, 10.034, 16.581], [6.88, 7.736, 17.159], [1.551, 3.752, 17.193], [4.218, 11.768, 17.146], [6.455, 4.271, 17.176], [1.143, 0.298, 17.192], [3.788, 8.292, 17.124], [1.332, 8.022, 17.927], [4.003, 4.016, 17.908], [6.679, 12.04, 17.944], [5.116, 6.354, 18.573], [7.805, 2.333, 18.603], [2.473, 10.355, 18.596], [0.203, 5.687, 18.583], [2.891, 1.688, 18.612], [5.55, 9.708, 18.58], [-0.005, 10.035, 19.363], [2.66, 6.017, 19.344], [5.356, 2.006, 19.336], [6.869, 7.694, 20.038], [1.504, 3.686, 20.063], [4.22, 11.722, 20.062], [3.819, 8.35, 20.041], [6.472, 4.34, 20.061], [1.153, 0.324, 20.053], [1.348, 8.065, 20.872], [3.955, 3.973, 20.857], [6.715, 12.054, 20.96]]}, "structure_relaxed_in_r2scan": {"lattice_angstrom": [[8.019, 0.0, 0.0], [0.0, 12.029, 0.0], [-0.723, 1.984, 37.662]], "species": ["Ge", "Ge", "Ge", "Ge", "Ge", "Ge", "Ta", "Ta", "Ta", "Ge", "Ge", "Ge", "Ge", "Ge", "Ge", "Ge", "Ge", "Ta", "Ta", "Ta", "Ta", "Ta", "Ta", "As", "Ge", "Ge", "As", "As", "As", "As", "As", "As", "Ga", "Ga", "Ga", "Ga", "Ga", "Ga", "As", "As", "As", "As", "As", "As", "Ga", "Ga", "Ga", "Ga", "Ga", "Ga", "As", "As", "As", "As", "As", "As", "Ga", "Ga", "Ga", "Ga", "Ga", "Ga", "As", "As", "As", "As", "As", "As", "Ga", "Ga", "Ga", "Ga", "Ga", "Ga", "As", "As", "As", "As", "As", "As", "Ga", "Ga", "Ga", "Ga", "Ga", "Ga", "As", "As", "As", "As", "As", "As", "Ga", "Ga", "Ga", "Ga", "Ga", "Ga", "As", "As", "As", "As", "As", "As", "Ga", "Ga", "Ga", "Ga", "Ga", "Ga", "As", "As", "As", "As", "As", "As", "Ga", "Ga", "Ga", "Ga", "Ga", "Ga", "As", "As", "As", "As", "As", "As", "Ge", "Ge", "Ge", "Ge", "Ta", "Ta", "Ta", "Ge", "Ge", "Ge", "Ge", "Ge", "Ge", "Ge", "Ge", "Ge", "Ta", "Ta", "Ta", "Ta", "Ta", "Ta", "Ge", "Ge", "Ge", "Ge", "Ge", "Ge", "Ge", "Ge", "Ge", "Ta", "Ta", "Ta", "Ge", "Ge", "Ge", "Ge", "Ge", "Ge", "Ge", "Ge", "Ge", "Ta", "Ta", "Ta", "Ta", "Ta", "Ta", "Ge", "Ge", "Ge"], "cartesian_positions_angstrom": [[5.871, 4.336, -16.158], [0.911, 3.724, -16.14], [6.265, 7.76, -16.131], [3.217, 8.477, -16.057], [0.577, 0.308, -16.057], [3.519, 11.662, -15.996], [6.067, 0.073, -15.518], [0.74, 8.046, -15.426], [3.37, 4.013, -15.412], [7.676, 5.71, -14.804], [4.44, 6.354, -14.806], [7.172, 2.388, -14.658], [2.265, 1.721, -14.534], [5.176, 9.645, -14.535], [1.663, 10.331, -14.347], [4.742, 2.078, -14.08], [2.045, 6.059, -13.974], [5.878, 4.561, -13.348], [6.236, 7.404, -13.308], [0.842, 3.778, -13.306], [3.274, 8.314, -13.3], [3.683, 11.716, -13.269], [0.452, 0.416, -13.245], [6.187, 11.591, -12.991], [0.678, 8.274, -12.634], [3.338, 3.952, -12.436], [7.871, 5.787, -11.594], [4.259, 6.322, -11.607], [0.1, 2.14, -11.333], [3.946, 1.668, -11.347], [0.102, 10.331, -11.327], [3.857, 9.949, -11.295], [1.982, 6.05, -10.102], [6.034, 1.983, -10.008], [5.988, 10.027, -10.013], [6.061, 6.005, -9.887], [1.997, 1.95, -9.818], [1.996, 10.055, -9.771], [2.035, 4.054, -8.565], [6.019, 12.022, -8.542], [5.975, 3.972, -8.534], [6.063, 8.043, -8.531], [1.992, 7.976, -8.512], [2.002, 12.032, -8.371], [8.021, 4.015, -7.144], [4.03, 8.007, -7.124], [4.0, 4.03, -7.084], [0.008, 7.997, -7.069], [4.052, 0.011, -7.06], [7.976, 12.027, -7.053], [4.012, 2.021, -5.663], [4.016, 6.028, -5.67], [4.019, 10.012, -5.679], [8.014, 2.024, -5.678], [8.015, 5.991, -5.673], [8.018, 10.012, -5.66], [6.015, 10.024, -4.253], [6.015, 2.005, -4.253], [6.015, 6.015, -4.253], [2.005, 10.024, -4.253], [2.005, 2.005, -4.253], [2.005, 6.015, -4.253], [6.015, 0.0, -2.835], [6.015, 4.01, -2.835], [6.015, 8.019, -2.835], [2.005, 12.029, -2.835], [2.005, 4.01, -2.835], [2.005, 8.019, -2.835], [0.0, 8.019, -1.418], [0.0, 0.0, -1.418], [0.0, 4.01, -1.418], [4.01, 8.019, -1.418], [4.01, 0.0, -1.418], [4.01, 4.01, -1.418], [0.0, 10.024, 0.0], [0.0, 2.005, 0.0], [0.0, 6.015, 0.0], [4.01, 10.024, 0.0], [4.01, 2.005, 0.0], [4.01, 6.015, 0.0], [2.005, 6.015, 1.418], [2.005, 10.024, 1.418], [2.005, 2.005, 1.418], [6.015, 6.015, 1.418], [6.015, 10.024, 1.418], [6.015, 2.005, 1.418], [2.005, 8.019, 2.835], [2.005, 12.029, 2.835], [2.005, 4.01, 2.835], [6.015, 8.019, 2.835], [6.015, 12.029, 2.835], [6.015, 4.01, 2.835], [4.01, 4.01, 4.253], [4.01, 8.019, 4.253], [4.01, 0.0, 4.253], [8.019, 4.01, 4.253], [8.019, 8.019, 4.253], [8.019, 0.0, 4.253], [4.019, 6.007, 5.67], [4.008, 10.024, 5.678], [3.999, 2.012, 5.67], [8.04, 6.008, 5.669], [8.018, 10.024, 5.675], [7.996, 2.011, 5.669], [6.032, 6.002, 7.073], [1.985, 2.02, 7.073], [6.016, 10.01, 7.1], [2.0, 10.04, 7.099], [2.021, 5.999, 7.101], [5.995, 2.023, 7.103], [1.853, 0.038, 8.505], [6.162, 7.982, 8.506], [5.878, 12.031, 8.489], [2.136, 8.019, 8.488], [6.025, 4.035, 8.539], [1.991, 3.988, 8.538], [3.839, 0.033, 9.899], [4.174, 7.989, 9.898], [7.837, 0.068, 9.937], [0.179, 7.95, 9.939], [4.007, 4.012, 9.953], [-0.001, 4.011, 10.015], [-0.006, 10.024, 11.258], [4.01, 10.025, 11.26], [3.899, 2.01, 11.404], [4.108, 6.015, 11.404], [7.45, 2.014, 11.436], [0.565, 6.005, 11.441], [1.642, 2.018, 12.479], [6.366, 6.006, 12.481], [5.801, 10.992, 12.709], [2.212, 9.071, 12.698], [5.49, 1.873, 13.543], [2.516, 6.151, 13.539], [0.002, 10.031, 13.831], [1.464, 3.835, 14.149], [6.549, 4.183, 14.143], [6.75, 7.785, 14.156], [1.281, 0.241, 14.159], [4.054, 11.877, 14.298], [3.97, 8.172, 14.279], [4.007, 4.012, 14.629], [6.785, 0.103, 15.0], [1.24, 7.935, 15.005], [2.449, 10.306, 15.678], [5.56, 9.756, 15.644], [0.13, 5.645, 15.799], [7.878, 2.382, 15.806], [5.179, 6.25, 15.759], [2.835, 1.772, 15.773], [2.671, 5.984, 16.503], [5.34, 2.037, 16.51], [-0.006, 10.045, 16.607], [6.87, 7.742, 17.147], [1.549, 3.75, 17.214], [4.188, 11.759, 17.123], [6.46, 4.271, 17.202], [1.15, 0.301, 17.181], [3.83, 8.305, 17.111], [1.351, 8.026, 17.922], [4.005, 4.017, 17.94], [6.663, 12.044, 17.946], [5.127, 6.362, 18.601], [7.811, 2.343, 18.622], [2.471, 10.36, 18.62], [0.197, 5.691, 18.597], [2.889, 1.683, 18.643], [5.553, 9.708, 18.607], [-0.009, 10.04, 19.363], [2.662, 6.03, 19.333], [5.355, 2.005, 19.33], [6.893, 7.71, 20.02], [1.517, 3.704, 20.078], [4.22, 11.729, 20.092], [3.801, 8.349, 20.044], [6.478, 4.317, 20.091], [1.142, 0.317, 20.035], [1.346, 8.071, 20.885], [3.964, 3.994, 20.867], [6.715, 12.033, 20.984]]}}, {"contact_face": "(10-10)", "contact_strains_percent": [0.9, -4.9], "area_angstrom2": 96.5, "formula": "As54Ga49Ge57Ta33", "electron_barrier_eV": 0.68, "hole_barrier_eV": 0.54, "interface_energy_J_per_m2": 1.19, "k_mesh": [4, 2, 1], "largest_force_eV_per_angstrom": 0.03, "relaxation_settled": true, "thickest_mixed_layer_angstrom": 0.0, "contact_atoms": 90, "contact_atoms_over_3.6_angstrom_from_the_semiconductors": 58, "structure_from_the_learned_potential": {"lattice_angstrom": [[8.019, 0.0, 0.0], [0.0, 12.029, 0.0], [2.719, 2.915, 39.414]], "species": ["Ge", "Ge", "Ge", "Ge", "Ge", "Ge", "Ta", "Ta", "Ta", "Ge", "Ge", "Ge", "Ge", "Ge", "Ge", "Ge", "Ge", "Ta", "Ta", "Ta", "Ta", "Ta", "Ta", "Ge", "Ga", "As", "As", "As", "As", "As", "As", "Ga", "Ga", "Ga", "Ga", "Ga", "Ga", "As", "As", "As", "As", "As", "As", "Ga", "Ga", "Ga", "Ga", "Ga", "Ga", "As", "As", "As", "As", "As", "As", "Ga", "Ga", "Ga", "Ga", "Ga", "Ga", "As", "As", "As", "As", "As", "As", "Ga", "Ga", "Ga", "Ga", "Ga", "Ga", "As", "As", "As", "As", "As", "As", "Ga", "Ga", "Ga", "Ga", "Ga", "Ga", "As", "As", "As", "As", "As", "As", "Ga", "Ga", "Ga", "Ga", "Ga", "Ga", "As", "As", "As", "As", "As", "As", "Ga", "Ga", "Ga", "Ga", "Ga", "Ga", "As", "As", "As", "As", "As", "As", "Ga", "Ga", "Ga", "Ga", "Ga", "Ga", "As", "As", "As", "As", "As", "As", "Ge", "Ge", "Ge", "Ta", "Ta", "Ta", "Ta", "Ta", "Ta", "Ge", "Ge", "Ge", "Ge", "Ge", "Ge", "Ge", "Ge", "Ge", "Ta", "Ta", "Ta", "Ge", "Ge", "Ge", "Ge", "Ge", "Ge", "Ge", "Ge", "Ge", "Ta", "Ta", "Ta", "Ta", "Ta", "Ta", "Ge", "Ge", "Ge", "Ge", "Ge", "Ge", "Ge", "Ge", "Ge", "Ta", "Ta", "Ta", "Ge", "Ge", "Ge", "Ge", "Ge", "Ge", "Ge", "Ge", "Ge", "Ta", "Ta", "Ta", "Ta", "Ta", "Ta", "Ge", "Ge", "Ge"], "cartesian_positions_angstrom": [[6.54, 8.182, -16.024], [6.097, 11.56, -15.989], [3.485, 7.475, -15.992], [3.822, 4.211, -15.967], [0.734, 3.5, -15.969], [1.19, 0.196, -15.899], [2.322, 9.804, -15.464], [7.651, 5.847, -15.452], [4.925, 1.863, -15.39], [7.93, 10.12, -14.648], [4.772, 9.616, -14.66], [7.266, 1.584, -14.413], [2.003, 5.653, -14.43], [2.493, 2.101, -14.416], [5.332, 6.126, -14.4], [1.077, 7.894, -13.668], [6.239, 3.835, -13.617], [3.599, 7.587, -13.24], [6.142, 11.3, -13.217], [6.613, 8.264, -13.219], [0.716, 3.622, -13.19], [3.74, 4.217, -13.185], [0.972, 0.213, -13.155], [3.828, 0.552, -12.96], [2.636, 10.178, -12.665], [7.869, 5.91, -11.667], [4.818, 9.444, -11.632], [7.88, 10.09, -11.554], [0.124, 1.921, -11.326], [4.016, 2.352, -11.299], [3.898, 5.934, -11.271], [1.769, 6.03, -10.062], [1.96, 10.051, -10.058], [6.034, 5.908, -10.022], [6.072, 2.015, -9.972], [2.057, 2.09, -9.844], [6.2, 9.998, -9.684], [1.98, 8.031, -8.615], [2.032, -0.002, -8.552], [6.026, 3.984, -8.502], [1.944, 4.099, -8.494], [5.996, 0.042, -8.479], [6.082, 7.898, -8.491], [4.006, 8.003, -7.156], [3.985, 4.031, -7.12], [0.024, 0.005, -7.1], [0.047, 8.008, -7.076], [8.004, 4.013, -7.06], [3.987, 12.015, -7.061], [3.999, 2.017, -5.684], [4.006, 6.023, -5.686], [4.009, 9.992, -5.688], [8.024, 1.997, -5.668], [8.029, 6.014, -5.651], [8.024, 10.027, -5.68], [6.015, 10.024, -4.253], [6.015, 2.005, -4.253], [6.015, 6.015, -4.253], [2.005, 10.024, -4.253], [2.005, 2.005, -4.253], [2.005, 6.015, -4.253], [6.015, 0.0, -2.835], [6.015, 4.01, -2.835], [6.015, 8.019, -2.835], [2.005, 12.029, -2.835], [2.005, 4.01, -2.835], [2.005, 8.019, -2.835], [0.0, 8.019, -1.418], [0.0, 0.0, -1.418], [0.0, 4.01, -1.418], [4.01, 8.019, -1.418], [4.01, 0.0, -1.418], [4.01, 4.01, -1.418], [0.0, 10.024, 0.0], [0.0, 2.005, 0.0], [0.0, 6.015, 0.0], [4.01, 10.024, 0.0], [4.01, 2.005, 0.0], [4.01, 6.015, 0.0], [2.005, 6.015, 1.418], [2.005, 10.024, 1.418], [2.005, 2.005, 1.418], [6.015, 6.015, 1.418], [6.015, 10.024, 1.418], [6.015, 2.005, 1.418], [2.005, 8.019, 2.835], [2.005, 12.029, 2.835], [2.005, 4.01, 2.835], [6.015, 8.019, 2.835], [6.015, 12.029, 2.835], [6.015, 4.01, 2.835], [4.01, 4.01, 4.253], [4.01, 8.019, 4.253], [4.01, 0.0, 4.253], [8.019, 4.01, 4.253], [8.019, 8.019, 4.253], [8.019, 0.0, 4.253], [3.997, 5.998, 5.699], [3.979, 10.025, 5.655], [4.033, 2.017, 5.673], [8.048, 6.01, 5.642], [7.997, 10.034, 5.687], [8.062, 2.001, 5.702], [6.067, 5.938, 7.033], [5.964, 10.201, 7.082], [1.992, 10.015, 7.097], [6.037, 1.966, 7.097], [1.968, 6.03, 7.127], [2.07, 1.967, 7.144], [5.913, 8.011, 8.272], [1.991, 4.022, 8.544], [2.133, 11.935, 8.589], [6.153, 3.996, 8.572], [5.739, 0.105, 8.6], [1.902, 8.039, 8.613], [7.943, 0.047, 9.546], [4.068, 4.273, 9.768], [7.754, 8.202, 9.805], [4.043, 8.017, 9.838], [0.11, 3.752, 10.136], [2.966, 11.582, 10.993], [4.868, 9.911, 11.171], [7.334, 10.313, 11.203], [0.628, 1.631, 11.342], [3.581, 6.146, 11.555], [6.86, 7.155, 11.873], [3.968, 3.134, 11.886], [7.729, 4.824, 12.363], [5.048, 0.787, 12.439], [2.35, 8.847, 12.577], [2.571, 1.125, 13.184], [4.816, 8.303, 13.27], [7.441, 0.399, 13.271], [5.242, 5.108, 13.355], [2.226, 4.483, 13.37], [7.944, 9.02, 13.411], [6.368, 2.762, 13.904], [1.054, 6.734, 13.956], [3.675, 10.764, 14.025], [1.262, 11.092, 14.54], [6.097, 10.421, 14.595], [0.775, 2.457, 14.577], [3.457, 6.436, 14.775], [3.945, 3.078, 14.797], [6.627, 7.078, 14.818], [5.025, 0.731, 15.403], [7.717, 4.74, 15.433], [2.354, 8.78, 15.464], [5.232, 5.049, 16.188], [7.891, 9.093, 16.166], [2.517, 1.05, 16.101], [4.844, 8.467, 16.167], [7.53, 0.417, 16.096], [2.164, 4.444, 16.183], [1.02, 6.763, 16.801], [3.683, 10.781, 16.769], [6.384, 2.722, 16.764], [6.565, 7.078, 17.63], [1.211, 11.096, 17.602], [3.901, 3.069, 17.624], [6.159, 10.45, 17.601], [0.826, 2.419, 17.599], [3.498, 6.424, 17.631], [7.705, 4.744, 18.325], [2.359, 8.764, 18.322], [5.03, 0.745, 18.303], [7.912, 9.092, 19.071], [2.575, 1.069, 19.055], [5.25, 5.076, 19.091], [4.813, 8.431, 19.082], [7.488, 0.42, 19.051], [2.147, 4.419, 19.089], [1.015, 6.754, 19.745], [3.692, 10.764, 19.742], [6.368, 2.743, 19.756], [6.577, 7.048, 20.509], [1.23, 11.062, 20.478], [3.912, 3.038, 20.513], [6.16, 10.472, 20.481], [0.812, 2.457, 20.49], [3.479, 6.459, 20.507], [2.351, 8.753, 21.155], [5.024, 0.74, 21.149], [7.706, 4.751, 21.189], [7.899, 9.094, 21.898], [2.537, 1.086, 21.906], [5.216, 5.096, 21.949], [7.51, 0.406, 21.892], [2.181, 4.404, 21.923], [4.826, 8.417, 21.921], [0.993, 6.745, 22.735], [3.717, 10.762, 22.682], [6.35, 2.745, 22.728]]}, "structure_relaxed_in_r2scan": {"lattice_angstrom": [[8.019, 0.0, 0.0], [0.0, 12.029, 0.0], [2.678, 2.915, 39.479]], "species": ["Ge", "Ge", "Ge", "Ge", "Ge", "Ge", "Ta", "Ta", "Ta", "Ge", "Ge", "Ge", "Ge", "Ge", "Ge", "Ge", "Ge", "Ta", "Ta", "Ta", "Ta", "Ta", "Ta", "Ge", "Ga", "As", "As", "As", "As", "As", "As", "Ga", "Ga", "Ga", "Ga", "Ga", "Ga", "As", "As", "As", "As", "As", "As", "Ga", "Ga", "Ga", "Ga", "Ga", "Ga", "As", "As", "As", "As", "As", "As", "Ga", "Ga", "Ga", "Ga", "Ga", "Ga", "As", "As", "As", "As", "As", "As", "Ga", "Ga", "Ga", "Ga", "Ga", "Ga", "As", "As", "As", "As", "As", "As", "Ga", "Ga", "Ga", "Ga", "Ga", "Ga", "As", "As", "As", "As", "As", "As", "Ga", "Ga", "Ga", "Ga", "Ga", "Ga", "As", "As", "As", "As", "As", "As", "Ga", "Ga", "Ga", "Ga", "Ga", "Ga", "As", "As", "As", "As", "As", "As", "Ga", "Ga", "Ga", "Ga", "Ga", "Ga", "As", "As", "As", "As", "As", "As", "Ge", "Ge", "Ge", "Ta", "Ta", "Ta", "Ta", "Ta", "Ta", "Ge", "Ge", "Ge", "Ge", "Ge", "Ge", "Ge", "Ge", "Ge", "Ta", "Ta", "Ta", "Ge", "Ge", "Ge", "Ge", "Ge", "Ge", "Ge", "Ge", "Ge", "Ta", "Ta", "Ta", "Ta", "Ta", "Ta", "Ge", "Ge", "Ge", "Ge", "Ge", "Ge", "Ge", "Ge", "Ge", "Ta", "Ta", "Ta", "Ge", "Ge", "Ge", "Ge", "Ge", "Ge", "Ge", "Ge", "Ge", "Ta", "Ta", "Ta", "Ta", "Ta", "Ta", "Ge", "Ge", "Ge"], "cartesian_positions_angstrom": [[6.568, 8.218, -16.019], [6.156, 11.56, -15.994], [3.534, 7.503, -15.997], [3.878, 4.252, -15.963], [0.825, 3.511, -15.974], [1.274, 0.22, -15.915], [2.368, 9.835, -15.482], [7.723, 5.866, -15.481], [4.993, 1.9, -15.461], [7.963, 10.128, -14.645], [4.82, 9.688, -14.638], [7.392, 1.589, -14.507], [2.078, 5.666, -14.434], [2.552, 2.131, -14.436], [5.359, 6.14, -14.446], [1.104, 7.902, -13.865], [6.297, 3.83, -13.851], [3.67, 7.605, -13.25], [6.245, 11.388, -13.222], [6.634, 8.246, -13.239], [0.776, 3.626, -13.207], [3.792, 4.238, -13.177], [1.05, 0.203, -13.152], [3.905, 0.536, -13.058], [2.66, 10.189, -12.697], [7.839, 5.926, -11.705], [4.867, 9.582, -11.695], [7.82, 10.008, -11.516], [0.136, 1.924, -11.351], [4.035, 2.327, -11.343], [3.883, 5.971, -11.252], [1.71, 6.051, -10.078], [1.848, 10.098, -10.047], [6.046, 5.9, -10.026], [6.08, 2.009, -9.99], [2.078, 2.088, -9.857], [6.109, 9.981, -9.648], [1.982, 8.057, -8.621], [2.034, 0.017, -8.534], [6.019, 3.97, -8.503], [1.944, 4.11, -8.509], [6.002, 0.052, -8.475], [6.068, 7.879, -8.474], [3.996, 8.005, -7.148], [3.982, 4.029, -7.125], [0.02, 0.008, -7.093], [0.042, 8.017, -7.078], [8.002, 4.007, -7.072], [4.0, 12.018, -7.055], [3.994, 2.022, -5.681], [4.001, 6.02, -5.684], [4.009, 9.996, -5.683], [8.024, 2.003, -5.664], [8.031, 6.012, -5.659], [8.022, 10.03, -5.676], [6.015, 10.024, -4.253], [6.015, 2.005, -4.253], [6.015, 6.015, -4.253], [2.005, 10.024, -4.253], [2.005, 2.005, -4.253], [2.005, 6.015, -4.253], [6.015, 0.0, -2.835], [6.015, 4.01, -2.835], [6.015, 8.019, -2.835], [2.005, 12.029, -2.835], [2.005, 4.01, -2.835], [2.005, 8.019, -2.835], [0.0, 8.019, -1.418], [0.0, 0.0, -1.418], [0.0, 4.01, -1.418], [4.01, 8.019, -1.418], [4.01, 0.0, -1.418], [4.01, 4.01, -1.418], [0.0, 10.024, 0.0], [0.0, 2.005, 0.0], [0.0, 6.015, 0.0], [4.01, 10.024, 0.0], [4.01, 2.005, 0.0], [4.01, 6.015, 0.0], [2.005, 6.015, 1.418], [2.005, 10.024, 1.418], [2.005, 2.005, 1.418], [6.015, 6.015, 1.418], [6.015, 10.024, 1.418], [6.015, 2.005, 1.418], [2.005, 8.019, 2.835], [2.005, 12.029, 2.835], [2.005, 4.01, 2.835], [6.015, 8.019, 2.835], [6.015, 12.029, 2.835], [6.015, 4.01, 2.835], [4.01, 4.01, 4.253], [4.01, 8.019, 4.253], [4.01, 0.0, 4.253], [8.019, 4.01, 4.253], [8.019, 8.019, 4.253], [8.019, 0.0, 4.253], [3.984, 5.992, 5.687], [3.988, 10.022, 5.647], [4.019, 2.022, 5.676], [8.051, 6.006, 5.628], [7.99, 10.035, 5.687], [8.047, 2.001, 5.704], [6.061, 5.924, 7.001], [5.959, 10.192, 7.1], [1.997, 9.997, 7.082], [6.02, 1.968, 7.11], [1.964, 5.996, 7.125], [2.05, 1.963, 7.155], [5.93, 7.981, 8.244], [1.959, 4.011, 8.573], [2.127, 11.925, 8.569], [6.142, 4.017, 8.564], [5.73, 0.102, 8.612], [1.903, 8.008, 8.572], [7.938, 0.04, 9.573], [4.057, 4.28, 9.787], [7.772, 8.182, 9.8], [4.044, 7.992, 9.788], [0.07, 3.718, 10.186], [3.143, 11.71, 10.921], [4.844, 9.857, 11.164], [7.332, 10.242, 11.149], [0.624, 1.592, 11.353], [3.536, 6.179, 11.602], [6.858, 7.142, 11.904], [4.037, 3.178, 11.919], [7.786, 4.846, 12.458], [5.101, 0.854, 12.484], [2.346, 8.771, 12.62], [2.589, 1.153, 13.204], [4.845, 8.308, 13.318], [7.477, 0.418, 13.35], [5.283, 5.152, 13.379], [2.253, 4.456, 13.376], [7.942, 9.061, 13.435], [6.402, 2.79, 13.974], [1.069, 6.753, 14.03], [3.681, 10.782, 14.034], [1.282, 11.104, 14.587], [6.103, 10.447, 14.598], [0.801, 2.465, 14.625], [3.478, 6.442, 14.779], [3.974, 3.095, 14.824], [6.66, 7.105, 14.842], [5.054, 0.745, 15.457], [7.735, 4.76, 15.486], [2.378, 8.797, 15.518], [5.242, 5.084, 16.2], [7.906, 9.134, 16.168], [2.542, 1.068, 16.13], [4.878, 8.478, 16.186], [7.56, 0.44, 16.13], [2.198, 4.452, 16.2], [1.045, 6.781, 16.835], [3.709, 10.803, 16.804], [6.401, 2.753, 16.805], [6.595, 7.089, 17.681], [1.248, 11.102, 17.665], [3.929, 3.084, 17.678], [6.178, 10.483, 17.653], [0.841, 2.451, 17.64], [3.518, 6.463, 17.684], [7.725, 4.761, 18.368], [2.38, 8.781, 18.363], [5.052, 0.771, 18.347], [7.937, 9.123, 19.11], [2.602, 1.105, 19.092], [5.27, 5.109, 19.135], [4.831, 8.441, 19.118], [7.504, 0.429, 19.094], [2.166, 4.432, 19.123], [1.044, 6.773, 19.762], [3.713, 10.792, 19.75], [6.39, 2.77, 19.783], [6.593, 7.075, 20.554], [1.244, 11.091, 20.523], [3.916, 3.066, 20.56], [6.186, 10.486, 20.533], [0.85, 2.466, 20.524], [3.512, 6.465, 20.563], [2.375, 8.781, 21.161], [5.046, 0.761, 21.172], [7.736, 4.769, 21.188], [7.939, 9.108, 21.98], [2.584, 1.108, 21.981], [5.279, 5.109, 22.02], [7.515, 0.434, 21.959], [2.183, 4.43, 22.012], [4.832, 8.454, 21.989], [1.022, 6.775, 22.779], [3.721, 10.791, 22.749], [6.384, 2.757, 22.752]]}}], "notes_on_the_results": {"notes": ["in cells 1 and 2 the two interfaces together are rich in the semiconductor's anions, as the search could choose among a face's endings and add atoms; a real contact with fewer to draw on could have another barrier", "the search could add or remove atoms at the chemical potentials given, as if from a reservoir, and the interface energy includes what that gained; had the two crystals been their only source, with pure elements left over, the same cells would give 1.50 J/m², or less if those elements reacted in turn", "the calculated gap is 0.2 to 0.4 eV narrower than the measured one"]}, "run_times": ["structure search with the learned potential PET-MAD, 3 runs (180 to 217 atoms): 1,053 to 1,156 s each on 16 vCPUs (AMD EPYC).", "r²SCAN relaxation in our DFT code, 2 runs (180 to 193 atoms): 109 to 370 s each on 60 vCPUs (AMD EPYC).", "r²SCAN single point in our DFT code (180 atoms): 316 s on 60 vCPUs (AMD EPYC).", "r²SCAN single point in our DFT code (193 atoms): 140 s on 60 vCPUs (AMD EPYC)."]}